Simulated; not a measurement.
{"formula": "CsErZnSe3", "space_group": "Cmcm", "property": "point defect", "of": {"defect": "Er on Cs's site"}, "method": {"name": "r²SCAN+rVV10 supercell at one k-point, searched from several starting structures in PBEsol, corrected for its size, and set against HSE06's band edges, with the 4f electrons of Er held in the core, as many as Er³⁺ has", "program": "VASP 6.6.1, with our DFT code for the band edges and the permittivity, and pydefect 0.10.1 for the correction", "known_error": "This sort of defect wasn't checked systematically, but donors' levels deeper than 0.1 eV were 0.4 eV from measured ones on average, and anion vacancies' 0.6 eV; any level at which the 4f shell of Er gains or loses an electron is missing, and so is any charge that needs one; formation energies were 0.5 eV off for Schottky and Frenkel pairs, nearly all in halides, and a like calculation of neutral oxygen vacancies was 0.8 eV off."}, "notes": ["Charges from +2 to −2 were calculated, in a supercell of 48 atoms whose images lie 10.0 Å apart. There, at one mean-value k-point, away from Γ, VASP relaxed 22 defect structures with PBEsol, and then, with r²SCAN+rVV10, the best at each charge that the defect held. A relaxation stops, often at its first step in the second functional, once it is predicted to gain under 4 meV more in the first or 8 meV in the second, and that gain is counted. One that runs out of steps may have up to 50 meV left. The size correction (after Kumagai and Oba) uses a static permittivity of 6.7 to 12.3 by axis.", "The remaining notes are on the crystal's structure and ground state.", "Er is calculated as trivalent, with its 4f electrons held in the core, so their moment and levels are left out. Its PAW file is pslibrary's, regenerated with an added f projector that was set by agreement with VASP.", "The gap in r²SCAN+rVV10 is usually too narrow, but the 4f levels that are left out, above all Pr's and Tb's, can really lie inside a wide gap, and make the real one narrower still."], "caution": "Some of these results are doubtful; see the notes after them.", "values": {"host_band_gap_eV": 3.05, "stable_charges": [2, 0, -1, -2], "transition_levels": [{"charges": "+2/0", "above_valence_band_eV": 2.07, "below_conduction_band_eV": 0.98}, {"charges": "0/-1", "above_valence_band_eV": 2.38, "below_conduction_band_eV": 0.67}, {"charges": "-1/-2", "above_valence_band_eV": 2.7, "below_conduction_band_eV": 0.35}], "formation_energy_with_fermi_level_at_valence_band_top_eV": {"+2": -0.48, "+1": 1.71, "0": 3.67, "-1": 6.05, "-2": 8.75}, "formation_energy_with_fermi_level_in_mid_gap_eV": 2.57, "growth_for_these_energies": {"favours_the_defect": "most", "chemical_potentials_from_elements_at_0_K_eV": {"Er": -3.01, "Cs": -2.0}, "in_equilibrium_with": ["elemental Zn", "solid ZnSe from the Materials Project", "solid CsEr₃Se₅ from the Materials Project"]}, "opposite_growth": {"chemical_potentials_from_elements_at_0_K_eV": {"Er": -5.45, "Cs": -2.06}, "in_equilibrium_with": ["solid Cs₂Se₃ from the Materials Project", "solid Cs₂ZnSe₂ (structure by analogy)", "solid Cs₂Zn₃Se₄ (structure by analogy)"], "adds_to_formation_energy_eV": 2.38}, "unpaired_electrons_outside_4f_shells": {"+2": 0, "0": 0, "-1": 1, "-2": 0}, "capture_of_a_carrier": {"charge_before": 0, "captures": "hole", "zero_phonon_line_eV": 1.96, "relaxation_energy_eV": 0.95, "mean_phonon_energy_meV": null, "huang_rhys_factor": null, "classical_barrier_to_nonradiative_capture_eV": null, "emission_peak_if_radiative_eV": 1.01, "emission_width_at_300_K_eV": 0.53}}, "structure": {"cell": {"a": 4.092, "b": 15.799, "c": 10.8}, "sites": [["Cs", "4c", 0, 0.2587, 0.25], ["Er", "4a", 0, 0, 0], ["Zn", "4c", 0, 0.5407, 0.25], ["Se", "4c", 0, 0.946, 0.25], ["Se", "8f", 0, 0.3817, 0.5564]], "relaxed_in": "r²SCAN+rVV10", "starting_structure": "a measured one from the Crystallography Open Database"}, "ground_state": {"method": "r²SCAN+rVV10", "program": "our DFT code", "energy_above_hull_meV_per_atom": 0, "magnetic_order_without_4f_moments": "none"}, "notes_on_the_results": {"notes": ["Aligned by the mean electrostatic potential, HSE06's valence-band top lies 0.29 eV below r²SCAN+rVV10's, and its conduction-band bottom 0.19 eV above r²SCAN+rVV10's, whose gap is 2.57 eV with the supercell's settings. The 4f electrons of Er are held in the core, so any band edge, level or trapping that they would bring is left out. Unless it is said below, a deep level stays put while those edges move, so its depth changes by that edge's shift.", "The level (+2/0) takes more than one electron at once (negative U), and there the charge +1 lies 0.12 eV higher.", "At a charge of +2, it has 5 Se at 2.80 to 2.93 Å and 2 Zn at 2.95 to 2.98 Å, where Cs had 8 Se at 3.60 to 3.84 Å, 2 Zn at 4.00 Å and 2 Cs at 4.09 Å (of which 2 Cs are now 4.42 to 4.55 Å away and 4 Se are now 5.01 to 5.19 Å away), and lies 1.8 Å off the site. At a charge of 0, it has 4 Se at 2.71 to 2.78 Å and 1 Zn at 4.08 Å, where Cs had 8 Se at 3.60 to 3.84 Å, 2 Zn at 4.00 Å and 2 Cs at 4.09 Å (of which 2 Cs are now 4.42 to 4.58 Å away, 1 Zn is now 4.41 Å away and 4 Se are now 3.90 to 5.14 Å away), and lies 1.5 Å off the site, and one Se atom has moved 1.2 Å towards the defect's site. At a charge of −1, with one unpaired electron and 61% of the atoms' spin on one Zn and two Er, it has 5 Se at 2.72 to 2.92 Å and 2 Zn at 3.20 to 3.52 Å, where Cs had 8 Se at 3.60 to 3.84 Å, 2 Zn at 4.00 Å and 2 Cs at 4.09 Å (of which 2 Cs are now 4.32 to 4.38 Å away and 3 Se are now 4.48 to 4.74 Å away), and lies 1.2 Å off the site, and one Se atom has moved 1.8 Å towards the defect's site. At a charge of −2, it has 5 Se at 2.66 to 2.91 Å and 2 Zn at 3.18 to 3.54 Å, where Cs had 8 Se at 3.60 to 3.84 Å, 2 Zn at 4.00 Å and 2 Cs at 4.09 Å (of which 2 Cs are now 4.33 Å away and 3 Se are now 4.56 to 4.85 Å away), and lies 1.2 Å off the site, and one Se atom has moved 1.9 Å towards the defect's site.", "At a charge of 0 the defect can capture a hole from the valence-band top, which frees 1.96 eV. The atoms then rearrange, by 35.1 amu^½ Å in mass-weighted distance, and give 0.95 eV to phonons, so the emission peaks at 1.01 eV. Of that relaxation, 0.17 eV is the correction for the cell's size, mostly for the ions' polarisation beyond it. The motion and its forces are only those within the cell. An atom moves by 1.5 Å or more, so that distance is too long if a like site lies nearer. By the forces that set off that motion, the phonons' mean energy is 15 meV, and so the Huang–Rhys factor is 62. That makes the band 0.28 eV wide at half its height in the cold, and 0.53 eV at 300 K. The two states' parabolas cross 0.27 eV up, which is the classical barrier to capture without light. Any error in HSE06's gap passes into these energies. This capture is at the level (+1/0), 1.96 eV above the valence-band top and 1.09 eV below the conduction-band bottom. That isn't among the levels above, since the state at a charge of +1 misses being stable by 0.12 eV where it comes nearest. In that state, with one unpaired electron and 54% of the atoms' spin on two Er, it has 5 Se at 2.84 Å and 2 Zn at 2.89 to 2.95 Å, where Cs had 8 Se at 3.60 to 3.84 Å, 2 Zn at 4.00 Å and 2 Cs at 4.09 Å (of which 2 Cs are now 4.45 to 4.57 Å away and 4 Se are now 5.10 to 5.30 Å away), and lies 1.9 Å off the site. One pair of parabolas doesn't describe so long a move, so the phonons' energy, the Huang–Rhys factor and the barrier can't be trusted. This isn't the light of a transition within Er's own d or f shells, which wasn't calculated. In our tests in GaN, this method's emission peaks were 0.15 to 0.9 eV too low.", "With the Fermi level less than 0.24 eV above the valence-band top its energy is below zero, so it would form until it had pushed the Fermi level back.", "Only the nearest neighbours are listed, so longer bonds may be left out. HSE06 often makes so wide a gap too narrow, by a few tenths of an eV or, in the widest, by over 2 eV, so levels may lie further from one edge or both than is given, and one just inside the true gap may be missed. The edges' error also passes into the formation energies of charged states, and of those with a shallow or localised carrier."]}, "run_times": {"this_property": ["Our DFT code, r²SCAN single point, 2 runs (12 atoms): 16 s (48 k-points) and 25 s (120 k-points) on 4 vCPUs (Intel Xeon).", "Our DFT code, r²SCAN single point with band energies (12 atoms, 48 k-points, bands at 49 k-points): 9 s on 16 vCPUs (AMD EPYC).", "Our DFT code, r²SCAN single point with band energies (12 atoms, 48 k-points, bands at 8 k-points): 17 s on 4 vCPUs (Intel Xeon).", "Our DFT code, HSE06 single point with band energies (12 atoms, 48 k-points, bands at 1 k-point): 5.4 min on 16 vCPUs (Intel Xeon).", "Our DFT code, r²SCAN single point with band energies (12 atoms, 81 k-points, bands at 4 k-points): 59 s on 4 vCPUs (Intel Xeon).", "Our DFT code, r²SCAN DFPT Γ-point phonons, permittivity and Born charges with their ground state (12 atoms, 81 k-points, 768-point k-mesh for the field's response in a reduced basis): 32 min on 16 vCPUs (Intel Xeon).", "pydefect, finite-size charge corrections, 21 runs: 1 to 3 s each on 4 vCPUs (AMD EPYC), summing to 45 s.", "Its runs, timed or not, include those on the perfect crystal, and any on an element, but not those behind its hull of competing phases."]}}